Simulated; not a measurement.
{"formula": "Mg3WN3", "space_group": "Cmcm", "property": "band gap", "method": {"name": "HSE06, without phonons or spin–orbit coupling, but for the values that name the coupling", "program": "dft", "known_error": "In our tests HSE06 closed several narrow gaps, of up to 0.3 eV, and an optical one of 0.75 eV. A zero can also be false where the real crystal has a lower symmetry."}, "notes": ["The calculation keeps the crystal's symmetry, so it could miss a gap that needs orbitals or charges to order, or atoms to pair."], "caution": "The crystal's structure or ground state is in some doubt; see the notes after the results.", "structure": {"cell": {"a": 8.422, "b": 8.61, "c": 4.433}, "sites": [["Mg", "4c", 0, 0.1101, 0.25], ["Mg", "8g", 0.2496, 0.3731, 0.25], ["W", "4c", 0, 0.6295, 0.25], ["N", "4c", 0, 0.8576, 0.25], ["N", "8g", 0.2314, 0.6203, 0.25]], "relaxed_in": "r²SCAN", "starting_structure": "a guess, made by putting other elements into a known structure and scaling its cell"}, "values": {"band_gap_eV": 0.0, "band_gap_with_spin_orbit_eV": 0.0}, "ground_state": {"method": "r²SCAN", "program": "dft", "energy_above_hull_meV_per_atom": 189, "band_gap_eV": 0.0, "band_gap_with_spin_orbit_eV": 0.0, "magnetic_order": "none"}, "notes_on_the_results": {"notes": ["The valence and conduction bands overlap, by at least 0.42 eV.", "When HSE06 is made self-consistent with spin–orbit coupling, any gap is still under 0.05 eV.", "The remaining notes are on the crystal's structure and ground state.", "The crystal's relaxation moved far from the starting structure.", "The ground state's bands, in r²SCAN, touch or overlap only slightly, and that functional can close a real gap."]}, "run_times": {"this_property": ["HSE06 single point with band energies (14 atoms, 108 k-points, bands at 9 k-points): 2.4 min on 16 vCPUs (AMD EPYC).", "HSE06 single point (14 atoms, 108 k-points): 24 s on 16 vCPUs (AMD EPYC).", "HSE06+SOC single point with band energies (14 atoms, 108 k-points, bands at 2 k-points): 3.2 min on 32 vCPUs (AMD EPYC).", "Together these used 2.5 vCPU-hours."]}}